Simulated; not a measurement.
{"formula": "Pd2Si", "space_group": "P-62m", "property": "sound speeds, the Debye temperature, and rough estimates of the thermal conductivity", "method": {"name": "Christoffel's equation for sound, starting from the crystal as relaxed in OFR2", "program": "VASP 6.6.1", "run_in": "OFR2", "by_quantity": ["Debye temperature, longitudinal speed of sound, transverse speed of sound: OFR2, from the elastic constants"], "in_general": "The elastic constants, from strained cells in the ground state's own method, give the speeds and the Debye temperature. Cahill's model gives the conductivity of a glass, and Slack's formula a rough one for the crystal, with no scattering calculated and the anharmonicity guessed from Poisson's ratio. In our test on 51 measured crystals, with r²SCAN's elastic constants, Slack's was typically off by a factor of 2.6, either way. The ground state's own program gives the stresses. Our own scripts fit the elastic constants to them, and apply the published formulas."}, "values": {"longitudinal_sound_speed_of_a_polycrystal_in_km/s": 5.3, "shear_sound_speed_of_a_polycrystal_in_km/s": 2.38, "Debye_mean_of_the_sound_speeds_in_km/s": 2.62, "highest_sound_speed_in_any_direction_in_km/s": 5.67, "lowest_sound_speed_in_any_direction_in_km/s": 1.82, "acoustic_impedance_of_a_polycrystal_in_MRayl": 50.6, "Debye_temperature_from_the_elastic_constants_in_K": 324, "least_lattice_thermal_conductivity_at_300_K_by_Cahill's_model_in_W/(m_K)": 0.86, "lattice_thermal_conductivity_at_300_K_by_Slack's_formula_in_W/(m_K)": null}, "structure": {"cell": {"a": 6.436, "c": 3.504}, "sites": [["Pd", "3f", 0.3935, 0, 0], ["Pd", "3g", 0.7352, 0, 0.5], ["Si", "1a", 0, 0, 0], ["Si", "2d", "1/3", "2/3", 0.5]], "relaxed_in": "OFR2", "starting_structure": "a measured one from the Crystallography Open Database"}, "notes_on_the_results": {"notes": ["Sound, from the elastic constants by VASP's OFR2: in a polycrystal 5.30 km/s lengthwise and 2.38 in shear, from a bulk modulus of 197 GPa, a shear modulus of 54.1 GPa and a density of 9.55 g/cm³. Its acoustic impedance is 50.6 MRayl.", "The three waves' speeds in km/s are 5.21, 3.26 and 1.96 along a; 4.73, 3.26 and 3.26 along c. Over all directions they range from 1.82 to 5.67.", "Debye temperature: 324 K, from a mean speed of 2.62 km/s, which is over the single crystal's directions and weights the slowest waves most.", "Cahill's model gives 0.86 W/(m K) at 300 K for the conductivity that its lattice would have as a glass, which is roughly the least that it could have.", "In OFR2 it is a metal, whose electrons carry and scatter heat, so Slack's estimate is left out."]}, "run_times": {"this_calculation": ["The learned potential PET-OMat, finite-difference Hessian to precondition DFT's relaxation, 4 runs (9 atoms): 9 to 11 s each on 4 vCPUs (AMD EPYC), summing to 39 s.", "VASP, OFR2 relaxation in a fixed cell for the elastic constants, 2 runs (9 atoms, 1,296 k-points, 3 steps): 7.5 to 8.2 min each on 16 vCPUs (AMD EPYC).", "VASP, OFR2 relaxation in a fixed cell for the elastic constants, 2 runs (9 atoms, 1,296 k-points): 12 min (3 steps) and 16 min (4 steps) on 32 vCPUs (AMD EPYC).", "Together these used 19 vCPU-hours."]}}